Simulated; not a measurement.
{"formula": "SrCa3Ti4O12", "space_group": "Pm", "property": "Seebeck coefficient against doping and temperature", "of": {"carriers": "holes"}, "method": {"name": "Boltzmann equation at a constant relaxation time, on HSE06's bands with spin–orbit coupling, as our own script fitted them to its levels and r²SCAN's", "program": "The DFT code and BoltzTraP2 26.3.1", "known_error": "In our only tests with gaps over 1 eV in r²SCAN, on three oxides and TiCoSb, whose gaps reach 2.2 eV, it fell short of all 14 measured coefficients, typically by a third."}, "notes": ["BoltzTraP2 interpolated the bands from 352 k-points that symmetry leaves distinct, and misses further points near the edges by about 2 meV.", "Each mass is that of one parabolic band with as many holes and the same conductivity or Seebeck coefficient.", "The values without an axis are for grains of all orientations side by side. In so low a symmetry the axes are the conductivity's principal ones, which are found anew at each doping and temperature.", "While one sign of carrier conducts, the coefficient depends on how the relaxation time changes with energy, and not on its length. The second set of values has scattering in proportion to the density of states, which in doped crystals missed measurements by more, nearly always falling short, and sometimes had the wrong sign.", "Doping only moves the Fermi level in the static crystal's bands, which is crude at 10²¹ per cm³. Phonon drag and polarons are left out, and whether the crystal can be so doped or so heated isn't calculated.", "The remaining notes are on the crystal's structure and ground state.", "The gap in r²SCAN is typically 20 to 30% too narrow, by our tests."], "caution": "Some of these results are doubtful; see the notes after them.", "structure": {"cell": {"a": 5.421, "b": 7.679, "c": 5.462, "beta": 89.87}, "sites": [["Sr", "1a", -0.0031, 0, -0.0026], ["Ca", "1a", 0.4854, 0, 0.5129], ["Ca", "1b", 0.497, 0.5, 0.4457], ["Ca", "1b", 0.9851, 0.5, 0.9358], ["Ti", "2c", 0.4865, 0.252, 0.9775], ["Ti", "2c", 0.9892, 0.2535, 0.4719], ["O", "1a", 0.5466, 0, 0.9554], ["O", "1a", 0.926, 0, 0.4778], ["O", "1b", 0.0665, 0.5, 0.4864], ["O", "1b", 0.4225, 0.5, 0.0045], ["O", "2c", 0.2179, 0.2267, 0.7586], ["O", "2c", 0.2865, 0.2126, 0.267], ["O", "2c", 0.7154, 0.291, 0.6954], ["O", "2c", 0.7848, 0.2871, 0.1919]], "relaxed_in": "r²SCAN", "starting_structure": "a calculated one from the Materials Project"}, "values": {"net_doping_per_cm3": [1e+18, 1e+19, 1e+20, 1e+21], "seebeck_coefficient_microvolt_per_K": {"300 K": [725, 527, 332, 159], "600 K": [831, 633, 436, 245], "900 K": [879, 681, 482, 287]}, "seebeck_coefficient_with_scattering_by_density_of_states_microvolt_per_K": {"300 K": [653, 455, 260, 89], "600 K": [759, 560, 364, 179], "900 K": [823, 625, 427, 236]}, "seebeck_coefficient_by_axis_microvolt_per_K": {"best conducting": {"300 K": [711, 513, 317, 141], "600 K": [808, 609, 412, 221], "900 K": [858, 660, 462, 267]}, "second": {"300 K": [726, 528, 332, 154], "600 K": [820, 622, 424, 232], "900 K": [865, 666, 468, 272]}, "third": {"300 K": [850, 653, 459, 283], "600 K": [928, 730, 531, 328], "900 K": [940, 741, 543, 341]}}, "conductivity_over_relaxation_time_1e18_per_ohm_m_s": {"300 K": [0.0092, 0.092, 0.92, 8.5], "600 K": [0.0078, 0.078, 0.77, 7.5], "900 K": [0.0067, 0.067, 0.67, 6.6]}, "conductivity_over_relaxation_time_by_axis_1e18_per_ohm_m_s": {"best conducting": {"300 K": [0.015, 0.15, 1.5, 13], "600 K": [0.011, 0.11, 1.1, 9.8], "900 K": [0.0083, 0.083, 0.83, 7.9]}, "second": {"300 K": [0.011, 0.11, 1.1, 10], "600 K": [0.009, 0.09, 0.89, 8.5], "900 K": [0.0073, 0.073, 0.73, 7.0]}, "third": {"300 K": [0.0016, 0.016, 0.17, 2.3], "600 K": [0.0036, 0.036, 0.37, 4.0], "900 K": [0.0045, 0.045, 0.46, 4.7]}}, "fermi_level_below_the_valence_band_top_eV": {"300 K": [-0.15, -0.09, -0.03, 0.05], "600 K": [-0.37, -0.25, -0.13, 0.0], "900 K": [-0.61, -0.43, -0.25, -0.07]}, "conductivity_mass_in_electron_masses": {"300 K": [3.1, 3.1, 3.1, 3.3], "600 K": [3.6, 3.6, 3.6, 3.8], "900 K": [4.2, 4.2, 4.2, 4.3]}, "seebeck_mass_in_electron_masses": {"300 K": [6.0, 6.0, 6.1, 6.6], "600 K": [6.8, 6.8, 6.9, 7.0], "900 K": [6.6, 6.6, 6.6, 6.6]}, "highest_power_factor_over_relaxation_time_1e10_W_per_m_K2_s": {"300 K": 22, "600 K": 45, "900 K": 54}, "doping_at_that_power_factor_per_cm3": {"300 K": 1e+21, "600 K": 1e+21, "900 K": 1e+21}, "seebeck_coefficient_at_that_power_factor_microvolt_per_K": {"300 K": 159, "600 K": 245, "900 K": 287}, "gap_of_these_bands_eV": 3.86}, "ground_state": {"method": "r²SCAN", "program": "dft", "energy_above_hull_meV_per_atom": 11, "magnetic_order": "none"}, "notes_on_the_results": {"notes": ["The bands are r²SCAN's, corrected by a fit to HSE06's own levels at 40 k-points. Near the edges the fit misses a point that is left out of it by about 4 meV, on average.", "The bands have a gap of 3.86 eV, against a gap of 2.73 eV in r²SCAN with spin–orbit coupling.", "Within 0.3 eV of their top, the valence bands have maxima at the zone-boundary point k = (0.5, 0, 0.5) (one valley), at the zone-boundary point k = (0.5, 0, 0.5) (one valley, 0.07 eV lower), at Γ (one valley, 0.08 eV lower), at Γ (one valley, 0.10 eV lower) and further off at other points. Here k is in the reciprocal axes of the conventional cell. Valleys with a barrier of under 15 meV between them count as one.", "The highest power factor is sought among the dopings of 10¹⁷ to 10²¹ per cm³ that give the coefficient the carriers' own sign, and leave the Fermi level within 0.5 eV of the gap. At 300, 600 and 900 K it is still rising at one of those limits."]}, "run_times": {"this_property": ["r²SCAN+SOC single point with band energies, 8 runs (20 atoms, 36 k-points): from 16 s (bands at 11 k-points) to 59 s (bands at 70 k-points) on 16 vCPUs, summing to 5.9 min.", "Gaussian-process model of a hybrid's correction to the bands, 3 runs: 2 to 4 s each on 4 vCPUs (AMD EPYC), summing to 9 s.", "HSE06+SOC single point with band energies, 4 runs (20 atoms, 3×3×3 k-mesh, light settings): from 85 s to 2.0 min (both of those: bands at 9 k-points) on 32 vCPUs, summing to 7.2 min.", "BoltzTraP2, band interpolation and Boltzmann transport (20 atoms, 38 bands, 352 irreducible k-points): 12 s on 4 vCPUs (AMD EPYC).", "BoltzTraP2, band interpolation and search for valleys (20 atoms, 38 bands, 352 irreducible k-points): 5 s on 4 vCPUs (AMD EPYC).", "Together these used 5.4 vCPU-hours."]}}